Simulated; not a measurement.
{"formula": "ScPd5Ge", "space_group": "P4/mmm", "property": "electric field gradients and quadrupole couplings", "method": {"name": "r²SCAN", "program": "our DFT code", "known_error": "In our tests on 74 crystals, 83 quadrupole couplings of various elements lay typically 10% from the measured ones, and within 25% four times in five, though small ones can be far off."}, "notes": ["The gradients are for atoms at rest. Vzz is the tensor's principal value of largest size. A coupling is the size of eQVzz/h, for the isotope's tabulated quadrupole moment Q (Stone, IAEA, INDC(NDS)-0833, 2021). A site's number counts its element's sites in the structure's order."], "caution": "Some of these results are doubtful; see the notes after them.", "values": {"sites": {"Sc": {"Vzz_1e21_V_per_m2": -0.89, "asymmetry": 0.0, "Vzz_axis": "along c", "isotope": "45Sc", "quadrupole_coupling_size_MHz": 4.71, "highest_NQR_line_MHz": 1.01}, "Pd1": {"Vzz_1e21_V_per_m2": -11.2, "asymmetry": 0.0, "isotope": "105Pd", "quadrupole_coupling_size_MHz": 179, "highest_NQR_line_MHz": 53.8}, "Pd2": {"Vzz_1e21_V_per_m2": -3.59, "asymmetry": 0.28, "isotope": "105Pd", "quadrupole_coupling_size_MHz": 57.3, "highest_NQR_line_MHz": 16.9}, "Ge": {"Vzz_1e21_V_per_m2": 0.09, "asymmetry": 0.0, "isotope": "73Ge", "quadrupole_coupling_size_MHz": 0.431, "highest_NQR_line_MHz": 0.072}}}, "structure": {"cell": {"a": 3.981, "c": 7.032}, "sites": [["Sc", "1a", 0, 0, 0], ["Pd", "1c", 0.5, 0.5, 0], ["Pd", "4i", 0, 0.5, 0.2861], ["Ge", "1d", 0.5, 0.5, 0.5]], "relaxed_in": "r²SCAN", "starting_structure": "a calculated one from the Alexandria database"}, "ground_state": {"method": "r²SCAN", "program": "our DFT code", "energy_above_hull_meV_per_atom": 0, "magnetic_order": "none"}, "notes_on_the_results": {"notes": ["The gradient at Pd1 and Pd2 is what is left of large parts that cancel. In our repeats of gradients over 0.3 × 10²¹ V/m² that passed our other checks, our DFT code's and VASP's sizes differed by over a quarter at 3 of 36 sites of Pd and 12 of 55 of Pt.", "At Pd1, Pd2 and Ge, a coarser mesh of k-points may change the gradient by up to a quarter, or by 0.04 × 10²¹ V/m² where it is small."]}, "run_times": {"this_property": ["Our DFT code, r²SCAN single point with electric field gradients (7 atoms, 3,584 k-points): 13 s on 16 vCPUs (AMD EPYC).", "Our DFT code, r²SCAN single point with electric field gradients (7 atoms, 1,690 k-points): 23 s on 4 vCPUs (AMD EPYC).", "Together these used 5.0 vCPU-minutes."]}}